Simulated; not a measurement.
{"formula": "CsCuZrTe2S", "space_group": "Cmcm", "property": "Bader charges", "method": {"name": "r²SCAN+rVV10, with Bader's analysis of the density", "program": "our DFT code", "known_error": "In our tests on over 100 crystals, our DFT code's and VASP's mean charges of an element differed by 0.01 e in the median, and by about 0.3 e at most, in perchlorates, where our DFT code's match a calculation with all the electrons."}, "notes": ["A Bader charge is not an oxidation state: in a salt it's usually smaller, and in an alloy it also counts how the atoms share the space.", "Our own script averages the atoms' charges, and gives any maximum of the density on a bond between two like atoms of a non-metal or metalloid to those atoms.", "The values leave out spin–orbit coupling.", "The remaining notes are on the crystal's structure and ground state.", "r²SCAN+rVV10 puts Cu's and Ag's filled d levels too high, so such a compound's gap is typically 0.6 to 1.1 eV too narrow, and can close."], "structure": {"cell": {"a": 4.011, "b": 16.628, "c": 10.243}, "sites": [["Cs", "4c", 0, 0.2726, 0.25], ["Cu", "4c", 0, 0.5254, 0.25], ["Zr", "4a", 0, 0, 0], ["Te", "8f", 0, 0.3782, 0.5532], ["S", "4c", 0, 0.9537, 0.25]], "relaxed_in": "r²SCAN+rVV10", "starting_structure": "a calculated one from the Open Quantum Materials Database"}, "values": {"mean_charges_e": {"Cs": 0.77, "Cu": 0.32, "Zr": 1.91, "Te": -0.93, "S": -1.15}, "mean_basin_volumes_Å3": {"Cs": 35.2, "Cu": 13.9, "Zr": 14.3, "Te": 40.6, "S": 26.1}}, "ground_state": {"method": "r²SCAN+rVV10", "program": "our DFT code", "energy_above_hull_meV_per_atom": 28, "magnetic_order": "none"}, "notes_on_the_results": {"notes": ["The remaining notes are on the crystal's structure and ground state.", "Spin–orbit coupling takes the ground state's density of states at the Fermi level from 0.00 to 0.02 per eV per atom."]}, "run_times": {"this_property": ["Our DFT code, r²SCAN+rVV10 single point with Bader charges (12 atoms, 270 k-points): 30 s on 16 vCPUs (Intel Xeon)."]}}